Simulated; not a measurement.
{"formula": "V4SnGeC2", "space_group": "P-6m2", "property": "magnetic ground state among collinear orders", "method": {"name": "r²SCAN", "program": "dft", "known_error": "On metals of V to Ni other than oxides and halides in our tests, it told rightly whether a magnet has a net moment or is an antiferromagnet in 82 of 96, made strong magnets' net moments 14% too large on average, and gave moments to 13 of 22 that have no magnetic order. Its competing phases and elements may have used any of our builds. Put on one zero, their energies agreed within 0.13 meV per atom in nine of ten, but about one magnetic run in fifty ended in another state."}, "notes": ["The moments are spins alone, and a site's is that within a sphere whose radius is about 0.4 of its atom's shortest bond.", "A label such as V1 counts that element's sites, in the structure's order.", "The values with spin–orbit coupling rest on a further run, with no atom moved and the spins started along c. All the others leave it out.", "The polarisation is averaged over about 0.1 eV.", "Moments that are too large can reverse the polarisation's sign, as they do in iron.", "r²SCAN puts grey tin, the reference for Sn, about 0.1 eV per atom too far below white tin, the metal (against the real difference in Mehl et al., arXiv:2010.07168). So a metal's formation energy can be about 0.1 eV too high for each Sn atom, as our fit to measured intermetallics also finds, with a wide scatter. That changes its energy above the hull only where elemental Sn is a competing phase.", "In our tests r²SCAN made most magnetic metals' net moments too large, a few by over half. A weak moment can be several times too large, and even a large one may not be real."], "caution": "Some of these results are doubtful; see the notes after them.", "values": {"magnetic_order": "ferromagnetic", "kind_of_order_is_decided_in_this_method": false, "net_moment_μB_per_formula_unit": 0.59, "magnetisation_T": 0.068, "site_moments_μB": {"V1": -0.08, "V2": 0.32}, "spin_polarisation_at_fermi_level_percent": 21, "with_spin_orbit": {"sizes_of_spin_moments_μB": {"V": {"from": 0.08, "to": 0.28}}, "net_spin_moment_μB_per_formula_unit": 0.49}, "without_it_on_the_same_k_points": {"sizes_of_spin_moments_μB": {"V": {"from": 0.08, "to": 0.29}}, "net_spin_moment_μB_per_formula_unit": 0.5}, "list_of_orders": [{"order": "parallel spins", "energy_meV_per_magnetic_atom": 0}, {"order": "spins opposed in none of the V2–V2 pairs at 3.05 Å and all at 7.97 Å", "energy_meV_per_magnetic_atom": 0.5}, {"order": "spins opposed in 2/3 of the V2–V2 pairs at 3.05 Å and none at 7.97 Å", "energy_meV_per_magnetic_atom": 3.5}, {"order": "spins opposed in 2/3 of the V2–V2 pairs at 3.05 Å and all at 7.97 Å", "energy_meV_per_magnetic_atom": 4.1}]}, "structure": {"cell": {"a": 3.053, "c": 12.47}, "sites": [["V", "2g", 0, 0, 0.3463], ["V", "2h", "1/3", "2/3", 0.1806], ["Sn", "1a", 0, 0, 0], ["Ge", "1d", "1/3", "2/3", 0.5], ["C", "2i", "2/3", "1/3", 0.2618]], "relaxed_in": "r²SCAN", "starting_structure": "a calculated one from the Open Quantum Materials Database"}, "ground_state": {"method": "r²SCAN", "program": "dft", "energy_above_hull_meV_per_atom": 57}, "notes_on_the_results": {"notes": ["By their coarse meshes of k-points, the list's energies can be several meV off.", "The magnetic order is undecided, since the lowest states are too close to rank with confidence. One of them has opposed spins and no net moment, and the values are for another. DFT often gives a metal weak moments that the real one lacks, so this one's may not be real.", "No state is clearly lower than this one, of those found from nine collinear starts. The list's distances and energies, per magnetic atom, are from rougher runs with fewer k-points, on the structure relaxed from parallel spins. With the two compared states relaxed and with the full k-points, the best other state lies 0.5 meV per magnetic atom lower. That is so slight that parallel spins are shown by convention. The list leaves out the state without moments, which lies at +5.8. The atoms that count as magnetic here are half of the V."]}}